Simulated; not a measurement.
{"formula": "Cr2S3", "space_group": "P-31c", "property": "Raman spectrum", "method": {"name": "harmonic modes at Γ, from force constants by displacements in r²SCAN, and Raman tensors by perturbation theory in PBEsol, with Placzek's formula for a powder's areas at 532 nm and 300 K, off resonance", "program": "The DFT code, with our own scripts for the modes, their symmetries and their areas", "known_error": "In our tests on 11 magnets with a gap, ten of them with a U, half of 62 measured Raman lines were met within 1.2%, and nine in ten within 3.8%."}, "notes": ["Strongest means of largest area. Widths aren't calculated, and a narrow line may stand taller.", "At third order the DFT code takes a magnet only in a GGA without a U, whose gap is usually far too narrow, and the response may then be several times too large.", "Only a few kinds of bond are examined in naming a mode's motion, so it may also stretch others.", "The magnetic order has less symmetry than the atoms, and the modes are averaged over its domains, so any splitting that it causes is left out.", "Scattering by magnons is left out.", "The remaining notes are on the crystal's structure and ground state.", "r²SCAN can choose the wrong magnetic order, or give one to a crystal that really has none."], "caution": "Some of these results are doubtful; see the notes after them.", "structure": {"cell": {"a": 5.953, "c": 11.265}, "sites": [["Cr", "2b", 0, 0, 0], ["Cr", "2c", "1/3", "2/3", 0.25], ["Cr", "4f", "1/3", "2/3", 0.5127], ["S", "12i", 0.0158, 0.343, 0.1193]], "relaxed_in": "r²SCAN", "starting_structure": "a calculated one from the Materials Project"}, "values": {"lines_allowed_by_symmetry": 13, "strongest_line_cm-1": null, "strongest_line_percent_of_area": null, "strongest_line_efficiency_1e-9_per_cm_per_sr": null, "total_efficiency_1e-9_per_cm_per_sr": null, "lines": [{"frequency_cm-1": 166, "symmetry": "Eg", "area_percent_of_strongest": null, "kinetic_energy_and_motion": "Cr 73%, S 27%"}, {"frequency_cm-1": 188, "symmetry": "A1g", "area_percent_of_strongest": null, "kinetic_energy_and_motion": "Cr 59%, S 41%"}, {"frequency_cm-1": 198, "symmetry": "Eg", "area_percent_of_strongest": null, "kinetic_energy_and_motion": "S 58%, Cr 42%"}, {"frequency_cm-1": 206, "symmetry": "Eg", "area_percent_of_strongest": null, "kinetic_energy_and_motion": "S 57%, Cr 43%"}, {"frequency_cm-1": 256, "symmetry": "Eg", "area_percent_of_strongest": null, "kinetic_energy_and_motion": "S 83%, Cr 17%"}, {"frequency_cm-1": 272, "symmetry": "Eg", "area_percent_of_strongest": null, "kinetic_energy_and_motion": "S 69%, Cr 31%"}, {"frequency_cm-1": 293, "symmetry": "A1g", "area_percent_of_strongest": null, "kinetic_energy_and_motion": "S 69%, Cr 31%; stretches Cr–S"}, {"frequency_cm-1": 306, "symmetry": "Eg", "area_percent_of_strongest": null, "kinetic_energy_and_motion": "S 84%, Cr 16%; stretches Cr–S"}, {"frequency_cm-1": 314, "symmetry": "A1g", "area_percent_of_strongest": null, "kinetic_energy_and_motion": "S 93%"}, {"frequency_cm-1": 321, "symmetry": "Eg", "area_percent_of_strongest": null, "kinetic_energy_and_motion": "S 66%, Cr 34%; stretches Cr–S"}, {"frequency_cm-1": 344, "symmetry": "Eg", "area_percent_of_strongest": null, "kinetic_energy_and_motion": "S 79%, Cr 21%; stretches Cr–S"}, {"frequency_cm-1": 350, "symmetry": "Eg", "area_percent_of_strongest": null, "kinetic_energy_and_motion": "S 77%, Cr 23%; stretches Cr–S"}, {"frequency_cm-1": 364, "symmetry": "A1g", "area_percent_of_strongest": null, "kinetic_energy_and_motion": "S 97%; stretches Cr–S"}], "optical_modes_by_where_symmetry_allows_them": {"Raman": "4A1g + 9Eg", "infrared": "5A2u + 10Eu", "neither Raman nor infrared": "5A1u + 5A2g"}, "mean_electronic_permittivity_in_PBEsol": null}, "ground_state": {"method": "r²SCAN", "program": "dft", "energy_above_hull_meV_per_atom": 0, "magnetic_order": "ferrimagnetic", "kind_of_order_is_decided_in_this_method": false}, "notes_on_the_results": {"notes": ["The program's own bound on the numerical error of the Raman tensors, in PBEsol, stayed over a quarter of their largest entry on the meshes that were tried. That happens where the bands are light and the gap is narrow, and here the gap on the k-mesh is about 0.4 eV. So the lines' areas, the permittivity and any longitudinal frequency are unsettled, and nothing that rests on them counts as a value.", "By the unsettled areas, the line of largest area, at 188 cm⁻¹ and of symmetry A1g, has an efficiency of 29613 × 10⁻⁹ per cm and steradian, and 44% of the area of all the lines. Together, they have 67181 × 10⁻⁹ per cm and steradian.", "In the vibration at 188 cm⁻¹, with the largest move of an atom taken as 0.1 Å, the first-order changes of length include −0.01 to +0.02 Å for Cr–S (2.38 to 2.42 Å long, and changing most at 2.41).", "For the three strongest lines by the unsettled areas, the sites with at least 15% of the kinetic energy are: Cr3 (59%) and S (41%) in the A1g line at 188 cm⁻¹; S (69%) and Cr3 (31%) in the A1g line at 293 cm⁻¹; S (83%) and Cr3 (17%) in the Eg line at 256 cm⁻¹. An element's sites are numbered in the structure's order.", "The Raman tensors hadn't settled with the k-points and the real-space grids. The DFT code bounds their error by 296% of the largest entry, and a strength goes as their square.", "With a least direct gap of only 0.50 eV in PBEsol, the Raman strengths are rough, and in our test a gap of 1.2 eV gave ZnO the wrong strongest line. They grow fast as a gap narrows, so any error in the gap shows in them, and a laser of 2.33 eV that is near the real gap, or above it, gives other strengths, by resonance.", "A separate calculation of its harmonic spectrum, by frozen waves, found no imaginary mode at its own wavevectors.", "The remaining notes are on the crystal's structure and ground state.", "The magnetic order is undecided, since the lowest states are too close to rank with confidence.", "In its magnetic order, a distortion shifts atoms by up to 0.04 Å, which is averaged out in the structure that is given.", "Without a U, the gap in r²SCAN of a compound with moments on an open d shell can be several times too narrow."]}, "run_times": {"this_property": ["r²SCAN finite-difference Γ-point phonons with their ground state (20 atoms, 75 k-points, spin-polarised): 12 min on 16 vCPUs (AMD EPYC).", "PBEsol single point, 2 runs (20 atoms, 32 k-points, spin-polarised): 8 to 11 s each on 4 vCPUs (Intel Xeon).", "PBEsol single point (20 atoms, 150 k-points, spin-polarised): 10 s on 16 vCPUs (Intel Xeon).", "PBEsol DFPT Raman tensors and χ⁽²⁾ with their ground state, 2 runs (20 atoms, 144-point k-mesh for the field's response in a reduced basis, spin-polarised): 62 min (32 k-points) and 1.8 h (75 k-points) on 16 vCPUs.", "PBEsol single point with band energies, 3 runs (20 atoms, 150 k-points, spin-polarised): from 11 s (bands at 38 k-points) to 21 s (bands at 41 k-points) on 16 vCPUs, summing to 46 s.", "Together these used 49 vCPU-hours."]}}